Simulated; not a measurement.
{"formula": "Ti4RhN2", "space_group": "Cmcm", "property": "relaxed structure and formation energy", "method": {"name": "r²SCAN", "program": "dft", "known_error": "On compounds other than oxides and halides in our tests, it missed measured formation enthalpies by 0.06 eV per atom and volumes by 1.6% on average. Its competing phases and elements may have used any of our builds. Put on one zero, their energies agreed within 0.13 meV per atom in nine of ten, but about one magnetic run in fifty ended in another state."}, "notes": ["A learned potential took the relaxation's first steps, and DFT finished it. No distortion of lower symmetry was looked for, except any that an order of spins or orbitals brings, so the crystal may be unstable against one.", "The hull is built from a list of measured and predicted phases of these elements, in the same method. Most of those were relaxed by a learned potential and then loosely by DFT, which in a few left the potential's cell as it was.", "In our tests the cohesive energies of 22 transition metals missed by 0.4 eV per atom on average, and a compound carries its elements' errors in proportion.", "The states at the Fermi level are averaged over about 0.1 eV.", "A label such as Ti1 counts that element's sites, in the structure's order.", "The formation energy is relative to ω-Ti (lower in r²SCAN than its usual form), fcc Rh and N₂ molecules.", "Our list of phases has no other structure of this formula, so none was compared."], "values": {"formation_energy_eV_per_atom": -1.402, "energy_above_hull_meV_per_atom": 31, "cohesive_energy_eV_per_atom": 6.22, "band_gap_eV": 0.0, "states_at_fermi_level_per_eV_per_atom": 0.41, "unenhanced_sommerfeld_coefficient_mJ_per_K2_per_mol_of_atoms": 0.97, "density_g_per_cm3": 6.23, "volume_Å3_per_atom": 12.27, "magnetic_order": "none", "dimensions_of_bonding": 3, "is_polar": false, "nearest_neighbours_Å": {"Ti–N": 2.08, "Ti–Rh": 2.48}, "neighbours": {"Ti1": "4 N at 2.15 Å, 2 Rh at 2.96 Å and 12 Ti at 2.97 to 3.24 Å", "Ti2": "2 N at 2.16 Å (151° apart), 3 Rh (2 at 2.48 and 1 at 3.22 Å) and 10 Ti (4 at 2.88, 2 at 3.02 and 4 at 3.24 Å)", "Ti3": "3 N (2 at 2.08 and 1 at 2.10 Å), 2 Rh at 2.57 Å and 10 Ti at 2.77 to 3.17 Å", "Rh": "9 Ti (6 at 2.48 to 2.57 and 3 at 2.96 to 3.22 Å) and 2 Rh at 3.02 Å", "N": "6 Ti at 2.08 to 2.16 Å [NTi₆ octahedron, angles 83 to 98°]"}, "lowest_mixture_of_other_formulas": [{"formula": "Ti3RhN", "space_group": "Cmcm", "share_of_atoms": 0.536, "formation_energy_eV_per_atom": -1.207, "structure_is_from": "Alexandria"}, {"formula": "Ti6N5", "space_group": "C2/m", "share_of_atoms": 0.393, "formation_energy_eV_per_atom": -1.854, "structure_is_from": "Alexandria"}, {"formula": "TiRh", "space_group": "Cmcm", "share_of_atoms": 0.071, "formation_energy_eV_per_atom": -0.814, "structure_is_by_analogy": true}], "energy_above_that_mixture_meV_per_atom": 31}, "structure": {"cell": {"a": 3.017, "b": 10.379, "c": 10.971}, "sites": [["Ti", "4a", 0, 0, 0], ["Ti", "4c", 0, 0.4176, 0.25], ["Ti", "8f", 0, 0.2632, 0.6054], ["Rh", "4c", 0, 0.1072, 0.25], ["N", "8f", 0, 0.3662, 0.0589]], "relaxed_in": "r²SCAN", "before_relaxation": {"source": "a calculated one from the Alexandria database", "space_group": "Cmcm", "cell": {"a": 3.034, "b": 10.422, "c": 11.041}, "sites": [["Ti", "4a", 0, 0, 0], ["Ti", "4c", 0, 0.4164, 0.25], ["Ti", "8f", 0, 0.2632, 0.6044], ["Rh", "4c", 0, 0.1068, 0.25], ["N", "8f", 0, 0.3664, 0.0594]]}}, "notes_on_the_results": {"notes": ["Through its 4 N, Ti1 shares edges with 4 Ti, and corners with 12 Ti (Ti–N–Ti 94 to 177°). Through its 2 N, Ti2 shares corners with 10 Ti (Ti–N–Ti 86 to 164°). Through its 3 N, Ti3 shares edges with 3 Ti, and corners with 9 Ti (Ti–N–Ti 86 to 177°). That count leaves out Rh.", "No lower state came from starting with parallel spins."]}, "run_times": {"relaxation_and_ground_state": ["The learned potential PET-MAD, first guess at the structure, which DFT may not use (14 atoms): 19 s on 4 vCPUs (AMD EPYC).", "r²SCAN single point, 4 runs (14 atoms): from 15 s (192 k-points, light settings) to 28 s (192 k-points, spin-polarised, light settings) on 4 vCPUs (AMD EPYC), summing to 87 s.", "r²SCAN single point (14 atoms, 576 k-points): 13 s on 16 vCPUs (AMD EPYC).", "r²SCAN relaxation (14 atoms, 240 k-points, 6 steps): 20 s on 16 vCPUs (AMD EPYC).", "r²SCAN single point with band energies (14 atoms, 324 k-points, bands at 242 k-points): 14 s on 16 vCPUs (AMD EPYC).", "Together these used 20 vCPU-minutes."]}}